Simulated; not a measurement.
{"formula": "Mn2GaC", "space_group": "R-3m", "property": "electric field gradients and quadrupole couplings", "method": {"name": "r²SCAN", "program": "dft", "known_error": "In our tests on 74 crystals, none a known magnet or with a U, 83 quadrupole couplings lay typically 10% from the measured ones, but small ones can be far off, and in four salts with nearly degenerate d orbitals Fe's Mössbauer splittings were mostly 1.6 to 3 times too large."}, "notes": ["The gradients are for atoms at rest. Vzz is the tensor's principal value of largest size. A coupling is the size of eQVzz/h, for the isotope's tabulated quadrupole moment Q (Stone, IAEA, INDC(NDS)-0833, 2021).", "The gradients are those of the magnetic state, whose order, uneven filling of the orbitals or slight distortion can give a site a gradient or an asymmetry that the structure's symmetry forbids. Where it makes a site's atoms differ, the largest is given. An NQR line leaves out the hyperfine field of that order, which would split it.", "The remaining notes are on the crystal's structure and ground state.", "r²SCAN can give a metal moments that are too large, or that the real one lacks, and can choose the wrong order."], "caution": "Some of these results are doubtful; see the notes after them.", "structure": {"cell": {"a": 2.871, "c": 19.019}, "sites": [["Mn", "6c", 0, 0, 0.2232], ["Ga", "3a", 0, 0, 0], ["C", "3b", 0, 0, 0.5]], "relaxed_in": "r²SCAN", "starting_structure": "a calculated one from the Alexandria database"}, "values": {"sites": {"Mn": {"Vzz_1e21_V_per_m2": -1.14, "asymmetry": 0.0, "isotope": "55Mn", "quadrupole_coupling_size_MHz": 9.09, "highest_NQR_line_MHz": 2.73}, "Ga": {"Vzz_1e21_V_per_m2": -10.1, "asymmetry": 0.0, "Vzz_axis": "along c", "isotope": "69Ga", "quadrupole_coupling_size_MHz": 41.8, "highest_NQR_line_MHz": 20.9}, "C": {"Vzz_1e21_V_per_m2": 0.52, "asymmetry": 0.0}}}, "ground_state": {"method": "r²SCAN", "program": "dft", "energy_above_hull_meV_per_atom": 28, "magnetic_order": "antiferromagnetic"}, "notes_on_the_results": {"notes": ["By Löwdin's projections, Ga's p orbital along the axis of Vzz holds 1.02 electrons, and the two across it 0.70 each on average. These counts move charge from anions to cations, so they compare only between sites with like neighbours, and to about 0.03 electron. In our tests such counts followed large changes of a gradient, but not always those of about 10%.", "At Mn and C, a coarser mesh of k-points may change the gradient by up to a quarter, or by 0.04 × 10²¹ V/m² where it is small.", "The remaining notes are on the crystal's structure and ground state.", "The crystal lies 28 meV per atom above another structure of this formula, one built by analogy with a form of Cr₂GaC, in space group P6_3/mmc."]}, "run_times": {"this_property": ["r²SCAN single point with electric field gradients, 2 runs (8 atoms, spin-polarised): 19 s (1,936 k-points) and 26 s (5,488 k-points) on 16 vCPUs.", "r²SCAN single point (8 atoms, 1,323 k-points, spin-polarised): 7 s on 16 vCPUs (AMD EPYC).", "Together these used 14 vCPU-minutes."]}}